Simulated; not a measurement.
{"formula": "Sr2LaIrO6", "space_group": "C2/m", "property": "magnetic ordering temperature, exchange couplings and magnons", "method": {"name": "r²SCAN fit to collinear orders' energies, with a classical Monte Carlo", "program": "The DFT code and UppASD 6.0.2", "known_error": "On insulators in our tests, it came within a quarter of the measured ordering temperature for 8 of 17, and was mostly too high."}, "notes": ["The couplings are from the energies of collinear orders, with the relaxed crystal held. 18 runs were made, in cells of up to 40 atoms. The k-meshes have 32 to 75 points.", "The Curie–Weiss temperature is much rougher than an ordering temperature, and can have the wrong sign where couplings compete.", "With the same couplings, quantum spins S would have mean-field and Curie–Weiss temperatures (S + 1)/S times as large as these classical ones.", "The values leave out spin–orbit coupling.", "The remaining notes are on the crystal's structure and ground state.", "The ground state's two gaps alone don't show whether spin–orbit coupling has inverted the bands.", "The magnetic orders were compared without spin–orbit coupling, which is strong on Ir, and can change which is lowest.", "r²SCAN can choose the wrong magnetic order, or give one to a crystal that really has none."], "caution": "Some of these results are doubtful; see the notes after them.", "values": {"neel_temperature_K": null}, "structure": {"cell": {"a": 10.065, "b": 5.94, "c": 6.009, "beta": 124.29}, "sites": [["Sr", "4i", 0.2428, 0, 0.7204], ["La", "2a", 0, 0, 0], ["Ir", "2d", 0, 0.5, 0.5], ["O", "4i", 0.2826, 0, 0.1847], ["O", "8j", 0.0573, 0.265, 0.3303]], "relaxed_in": "r²SCAN", "starting_structure": "a guess, made by putting other elements into a structure that a learned potential had relaxed, and scaling its cell"}, "ground_state": {"method": "r²SCAN", "program": "dft", "energy_above_hull_meV_per_atom": 41, "magnetic_order": "antiferromagnetic"}, "notes_on_the_results": {"notes": ["The fit is too poor for any of the figures below to be given as a value. Such a misfit comes from couplings of more than two spins, from orbitals that are filled differently in different orders, or from longer couplings than could be fitted.", "They are fitted to E = −Σ J e·e over pairs of unit vectors, so a positive J favours parallel spins. There are 6 couplings, out to 8.4 Å, which take in those of longer bonds. Of the couplings, 3 are too small to tell from none, and taken as none. The fit misses the energies by 2.0 meV per spin, where those energies span 21 meV per spin. The spins are Ir 2.0 μB, by the orders' net moments.", "The chief couplings in meV, each with the first atom's number of such neighbours and how their spins lie: Ir–Ir −2.06 (4 at 5.84 Å, opposed), +2.04 (2 at 6.01 Å, parallel), −2.02 (4 at 6.01 Å, opposed).", "All of one atom's couplings add up to: Ir +20.4 meV. In such a sum each counts as positive where it favours this order. In the model, parallel spins lie 16 meV per spin above this order, with the structure held.", "In the model this order is stable against every small turn, so no spiral, canting or other order lies lower.", "In a classical Monte Carlo (UppASD) it orders at 61 K, against 79 K in mean field. The Curie–Weiss temperature is −47 K for these classical spins.", "Magnons, by UppASD's linear spin-wave theory without anisotropy: their band is 24 meV wide, and long waves travel at 11 km/s in the fastest direction and 7.4 in the slowest.", "The remaining notes are on the crystal's structure and ground state.", "Another structure of this formula, one built by analogy with a form of Sr₂CeIrO₆, in space group P2_1/c, lies 7 meV per atom below the crystal.", "Without a U, the gap in r²SCAN of a compound with moments on an open d shell can be several times too narrow.", "By the formula's charges, its Ir has four 5d electrons, and in an octahedron spin–orbit coupling usually leaves such an ion with no moment (J = 0). So the real crystal may well have no moments on Ir, and no order of them. In our tests K₂OsBr₆ and Ba₂YIrO₆ kept their moments even with the coupling, though both are really non-magnetic (Warzanowski et al., doi:10.1103/PhysRevB.108.125120, 2023; and Hammerath et al., arXiv:1707.06027, 2017)."]}, "run_times": {"this_property": ["r²SCAN single point, 18 runs (spin-polarised): from 7 s (20 atoms, 64 k-points) to 23 s (40 atoms, 32 k-points) on 16 vCPUs (AMD EPYC), summing to 4.7 min.", "UppASD, classical Heisenberg Monte Carlo temperature scan with the model's ground state and spin waves (2 spins and 10 couplings per cell, supercells of some thousands of spins): 23 s on 16 vCPUs (AMD EPYC).", "Together these used 81 vCPU-minutes."]}}